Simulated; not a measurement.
{"formula": "GaSb", "space_group": "F-43m", "property": "relaxed structure and ground state", "method": {"name": "PBE0", "program": "dft", "in_general": "The crystal is relaxed with density functional theory in a plane-wave PAW code, using PBE0, a hybrid functional with a quarter of exact exchange, with spin. DFT starts from a learned potential's guess (PET-MAD or PET-OMat) where that lies near the starting structure, and from the starting structure too where the guess goes far. A few collinear magnetic orders are tried wherever a moment survives, and the relaxation keeps the starting symmetry unless such an order lowers it. All this is at 0 K, for perfectly ordered crystals, without zero-point energy, spin–orbit coupling, a Hubbard U or long-range dispersion forces. Here r²SCAN relaxes each crystal first and searches its magnetic orders. PBE0 then relaxes it again on a coarser k-mesh, and its energy is corrected to the usual mesh by the change that r²SCAN shows between the two. In HSE06, where we tested it, that leaves an error of about 2 meV per atom in an insulator, and up to 20 in a metal. Where both functionals give a crystal no moments and a gap of over 0.15 eV, and r²SCAN shows that the coarser mesh displaces its structure, that is corrected in the same way.", "caveats": ["PBE0 is meant for wide gaps. In our tests, those that it put under 5 eV were 0.5 eV too wide on average, though ZnO's and AgCl's were a little too narrow."]}, "values": {"volume_Å3_per_atom": 28.81, "density_g_per_cm3": 5.52, "formation_energy_eV_per_atom": -0.271, "band_gap_eV": 1.34, "least_direct_gap_eV": 1.34, "magnetic_order": "none"}, "structure": {"cell": {"a": 6.131}, "sites": [["Ga", "4a", 0, 0, 0], ["Sb", "4c", 0.25, 0.25, 0.25]], "relaxed_in": "PBE0", "starting_structure": "a calculated one from the Materials Project", "before_relaxation": {"space_group": "F-43m", "cell": {"a": 6.137}, "sites": [["Ga", "4a", 0, 0, 0], ["Sb", "4c", 0.25, 0.25, 0.25]]}}, "notes_on_the_results": {"notes": ["Relaxed GaSb: space group F-43m, 2 atoms in the primitive cell, 28.81 Å³ per atom, 5.52 g/cm³", "Neighbours: Ga has 4 Sb at 2.65 Å [tetrahedron]. Sb has 4 Ga at 2.65 Å [tetrahedron].", "Formation energy: −0.271 eV per atom, from α-Ga (space group Cmce) and rhombohedral Sb (space group R-3m).", "Magnetism: no moments.", "r²SCAN had relaxed the crystal to 28.81 Å³ per atom.", "Band gap (PBE0): 1.34 eV, direct, at Γ. On this structure r²SCAN's gap is 0.42 eV, and direct. PBE0 is meant for wide gaps. In our tests, those that it put under 5 eV were 0.5 eV too wide on average, though ZnO's and AgCl's were a little too narrow."]}, "run_times": {"this_calculation": ["r²SCAN single point, 4 runs (2 atoms): from 1 s (5×5×5 k-mesh) to 10 s (6×6×6 k-mesh, spin-polarised) on 4 vCPUs (Intel Xeon), summing to 19 s.", "r²SCAN relaxation (2 atoms, 7×7×7 k-mesh, 4 steps): 8 s on 4 vCPUs (Intel Xeon).", "PBE0 relaxation (2 atoms, 5×5×5 k-mesh, 2 steps): 7 s on 16 vCPUs (Intel Xeon).", "r²SCAN single point with band energies, 2 runs (2 atoms, 7×7×7 k-mesh): 2 s (bands at 72 k-points) and 3 s (bands at 2 k-points) on 4 vCPUs (Intel Xeon).", "PBE0 single point (2 atoms, 6×6×6 k-mesh): 5 s on 16 vCPUs (Intel Xeon).", "Together these used 5.3 vCPU-minutes."]}}